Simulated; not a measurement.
{"film": "amorphous In–Zn oxide (In:Zn = 2:1)", "defect": "an oxygen vacancy", "method": "Plane-wave PAW DFT in VASP 6.6.1, with the potentials In_d, Ga_d_GW, Zn, O and H, at 450 eV, in a periodic amorphous cell of about 72 metal atoms, made self-consistent at the one k-point (¼, ¼, ¼). Each run begins with a rough one in PBEsol, which in a charged cell gives a BRMIX warning, as it starts from neutral atoms. Every run is a single point at a structure that r²SCAN relaxed in our DFT code, in a cell that a learned potential had quenched. A defect's structure is a minimum from a search about one site. It needn't be the lowest there, nor its charge the stable one. The cell has one defect for about 100 O, and a uniform background cancels any charge. Its O are matched to the perfect film's by the least movement, which also names any vacant site, and a distance from the defect is from the nearest of that site and its H. r²SCAN and LAK are meta-GGAs, and HSE06 is a screened hybrid. A shift is a core electron's binding energy, as XPS sees it, less its element's mean in the perfect cell. An initial-state shift has no hole, and is that of the depth of r²SCAN's 1s level, for the metals too. A shift with the hole comes from the cost in total energy of taking an electron from one atom's O 1s, In 3d, Ga 2p or Zn 2p shell and out of the cell, while the valence electrons relax, without spin, and the atoms and the other core electrons are held. That cost less the 1s level's depth is set against its mean over eight O, or two atoms of that metal, drawn at random from the perfect cell, and the difference is added to the initial-state shift. A defect's cell is aligned with the perfect one on the levels of the half of the atoms that lie furthest from the defect. The atoms described are any hydroxyl's O, the nearest metal to any H on metal and, where electrons are trapped, the nearby metal or pair of metals whose spheres gain most s electrons in r²SCAN. Beside an H, those must also match the metals that hold the electrons in our DFT code. If that leaves no O or no metal, the most changed one is added, which is that within 4 Å whose 1s level the defect moves most, up or down. In, Ga and Zn count as bonded to O within 2.65, 2.35 and 2.5 Å, and to H within 2.45, 2.2 and 2.25, and H to O within 1.3.", "film's_making": "The film is modelled by 8 cubic, periodic and stoichiometric cells of 168 atoms, with no surface and no hydrogen of their own. A learned potential cooled each from a melt, at 30 K/ps from 1,900 to 700 K, at no pressure. Most compositions were cooled more slowly, but those like this one then tend to crystallise. r²SCAN relaxed the cells to zero pressure, though a cube keeps a shear stress of about 1 GPa, and aged them: it put a vacancy (neutral, and +2) or a proton at each O, or a hydride beside each metal atom, relaxed, undid that and relaxed again, and kept any form that was over 0.04 eV lower with no O–O or metal–metal bond. A wider search can still find lower ones. A sputtered or ALD film isn't made so, and its structure may differ.", "known_errors": "An initial-state shift can have the wrong sign beside a defect: in our first 450 or so defects, r²SCAN's hole added 0.4 to 1.0 eV at a hydroxyl, and took 0.3 to 1.0 eV from a metal with trapped electrons, 0.2 ± 0.1 from a hydride's metal and 0.1 ± 0.2 from an O beside a vacancy. Beside a charged defect that was alone, with no free carriers, the shifts would be roughly 0.2 eV higher for each positive charge and lower for each negative one, which can be 100% of them, and that isn't added. The few drawn atoms leave the zero of the shifts with a hole unsure by about 0.04 eV, or 8% of a shift of 0.5 eV. In five defects' cells, a cutoff of 600 eV or four k-points moved r²SCAN's shifts by at most 0.01 eV, or 2% of their mean size. Between gases, such shifts were within about 5% of those of PySCF with all electrons, though each metal had only two or three gases. No larger cell was tried, and no second code has repeated a film.", "lab_check": "Against hydroxyls' measured O 1s shifts in eight crystalline hydroxides and oxyhydroxides, r²SCAN's were 14% (0.16 eV) off on average, mostly too small, which passes our bar of 25%. LAK's and HSE06's were 12% off. In amorphous InGaZnO₄, ZnGa₂O₄ and ZnAl₂O₄, seven separations of O 1s from a metal's line, less the same in that metal's own oxide, were 92% (0.23 eV) off in r²SCAN, which misses that bar, though the sources themselves scatter by 0.1 to 0.3 eV. The shifts of metal–metal bonds in GaSe and InSe had the right sign and were 33% too small, but are too few for a test. No shift at a vacancy or a hydride was checked.", "series": "XPS shifts: oxygen vacancies in amorphous In–Zn oxide (In:Zn = 2:1)", "cell": {"name": "cell 1, site 102", "atoms_with_no_defect": "In48 Zn24 O96", "side_Å": 13.05, "film's_density_g/cm³": 6.48}, "charge": "+2", "metals_about_the_vacant_site_in_the_perfect_film": "In3", "atoms_within_4_Å_of_the_defect_or_described_below,_by_their_numbers_in_this_cell,_xyz_in_Å": "the vacant site: 0.00 0.00 0.00; In 22: 0.01 0.44 -2.09; O 123: 1.31 -0.65 2.14; In 35: -0.30 0.62 2.54; O 108: -1.82 -0.58 -1.89; O 136: 1.50 1.82 -1.38; O 155: -0.80 2.33 1.26; O 113: 2.92 -0.77 -0.86; O 121: -2.04 -2.44 0.79; O 103: -2.27 -0.12 2.48; In 6: 1.32 3.09 0.49; In 28: -3.25 -1.26 -0.33; In 12: 2.96 -1.51 1.14; O 127: -3.48 0.82 -0.13; O 104: -1.18 2.07 -2.68; Zn 58: -2.53 2.62 0.35; O 73: 2.60 1.99 1.72; O 117: 1.06 -0.50 -3.52; Zn 61: 3.34 1.09 -1.28; Zn 52: -1.87 -2.14 2.70", "about_this_form": ["A wider search in r²SCAN has since found a lower form at this site and charge."], "atoms": [{"line": "O 1s of atom 155", "is": "the most changed O within 4 Å", "neighbours_(and_how_many_O_each_metal_has)": "Zn at 1.97 Å (4 O), In at 2.20 Å (5 O), In at 2.27 Å (7 O), In at 2.37 Å (6 O)", "from_the_defect_Å": 2.76, "in_the_perfect_film": "Zn at 1.94 Å (4 O), In at 2.15 Å (6 O), In at 2.19 Å (6 O), In at 2.42 Å (6 O)", "moved_from_there_Å": 0.33, "initial-state_shift_in_r²SCAN_eV": 0.31, "of_which_the_change_from_the_perfect_film_eV": 0.52, "shift_with_the_hole_eV": {"r²SCAN": 0.11, "LAK": 0.13, "HSE06": 0.11}}, {"line": "In 3d of atom 22", "is": "the most changed metal within 4 Å", "neighbours": "O at 2.01, 2.10, 2.11 and 2.15 Å; nearest metal In at 3.33 Å", "from_the_defect_Å": 2.13, "in_the_perfect_film": "O at 2.05, 2.06, 2.16, 2.20 and 2.28 Å; nearest metal In at 3.18 Å", "moved_from_there_Å": 0.12, "initial-state_shift_in_r²SCAN_eV": 0.53, "of_which_the_change_from_the_perfect_film_eV": 0.65, "shift_with_the_hole_eV": {"r²SCAN": 0.41, "LAK": 0.35, "HSE06": 0.53}}], "other_atoms_within_4_Å": {"columns": "the atom (and its neighbours), its distance from the defect in Å, its initial-state shift in r²SCAN, and the change in that from the perfect film, in eV", "rows": ["O 123 (In3) 2.59 -0.02 0.19", "In 35 (5 O, was 6 O) 2.63 0.19 0.59", "O 108 (In4) 2.69 0.20 0.32", "O 136 (In3Zn) 2.73 0.70 0.27", "O 113 (In2Zn) 3.14 0.14 0.03", "O 121 (In2Zn) 3.27 -0.54 -0.09", "O 103 (In2Zn2, was In3Zn2) 3.36 -0.03 0.22", "In 6 (6 O) 3.40 0.00 0.31", "In 28 (5 O) 3.50 0.13 0.51", "In 12 (5 O) 3.51 0.31 0.00", "O 127 (In3Zn) 3.58 0.20 0.13", "O 104 (In4) 3.59 0.23 0.11", "Zn 58 (4 O) 3.66 0.43 0.32", "O 73 (In3) 3.70 -0.37 0.03", "O 117 (In2Zn) 3.71 -0.18 -0.08", "Zn 61 (4 O) 3.74 0.00 0.07", "Zn 52 (4 O, was 5 O) 3.92 -0.32 0.17"]}, "initial-state_shifts_in_r²SCAN_of_the_cell's_95_O": {"mean_change_from_the_perfect_film_of_the_11_within_4_Å_eV": 0.15, "greatest_eV": {"here": 0.77, "at_the_same_sites_in_the_perfect_film": 0.78}, "number_over_+0.8_eV": {"here": 0, "at_the_same_sites_in_the_perfect_film": 0}}, "rough_addition_to_the_shifts_beside_the_defect_if_it_were_alone,_with_no_background_or_free_carriers,_as_a_point_charge_in_the_film's_calculated_static_permittivity_eV": 0.36, "mean_seconds_for_one_hole_on_16_vCPUs,_with_the_last_two_starting_from_r²SCAN's_orbitals": {"the start in PBEsol": 228, "r²SCAN": 456, "LAK": 480, "HSE06": 1718}, "run_times": ["r²SCAN ground state, with core levels and field gradients, in VASP, 2 runs (167 to 168 atoms): 369 to 677 s each on 16 vCPUs (AMD EPYC).", "single points with a core hole in r²SCAN, then LAK, then HSE06, in VASP, 2 runs (167 atoms): 2,427 to 3,345 s each on 16 vCPUs (AMD EPYC, Intel Xeon).", "LAK ground state, with core levels and field gradients, in VASP (167 atoms): 852 s on 16 vCPUs (Intel Xeon).", "HSE06 ground state, with core levels and field gradients, in VASP (167 atoms): 2,751 s on 16 vCPUs (Intel Xeon)."]}